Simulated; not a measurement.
{"formula": "CaAcAsTe", "space_group": "R3m", "property": "Bader charges", "method": {"name": "r²SCAN+rVV10, with Bader's analysis of the density", "program": "our DFT code", "known_error": "In our tests on over 100 crystals, our DFT code's and VASP's mean charges of an element differed by 0.01 e in the median, and by about 0.3 e at most, in perchlorates, where our DFT code's match a calculation with all the electrons."}, "notes": ["A Bader charge is not an oxidation state: in a salt it's usually smaller, and in an alloy it also counts how the atoms share the space.", "Our own script averages the atoms' charges, and gives any maximum of the density on a bond between two like atoms of a non-metal or metalloid to those atoms.", "The values leave out spin–orbit coupling.", "The remaining notes are on the crystal's structure and ground state.", "Without spin–orbit coupling, a narrow gap in r²SCAN+rVV10 of a compound of Sb, Te, Hg or Tl can be too wide as well as too narrow.", "With spin–orbit coupling a gap in r²SCAN+rVV10 is usually too narrow, so it needn't be nearer the real one than the gap without."], "structure": {"cell": {"a": 4.526, "c": 22.117}, "sites": [["Ca", "3a", 0, 0, 0], ["Ac", "3a", 0, 0, 0.4823], ["As", "3a", 0, 0, 0.7405], ["Te", "3a", 0, 0, 0.2477]], "relaxed_in": "r²SCAN+rVV10", "starting_structure": "a calculated one from the Alexandria database"}, "values": {"mean_charges_e": {"Ca": 1.47, "Ac": 1.84, "As": -1.89, "Te": -1.42}, "mean_basin_volumes_Å3": {"Ca": 15.0, "Ac": 26.9, "As": 41.1, "Te": 47.8}}, "ground_state": {"method": "r²SCAN+rVV10", "program": "our DFT code", "energy_above_hull_meV_per_atom": 49, "magnetic_order": "none"}, "run_times": {"this_property": ["Our DFT code, r²SCAN+rVV10 single point with Bader charges (4 atoms, 256 k-points): 33 s on 4 vCPUs (Intel Xeon)."]}}